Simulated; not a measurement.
{"formula": "ZrCoAl4", "space_group": "Pmma", "property": "optical response and colour of a metal", "method": {"name": "r²SCAN", "program": "dft", "known_error": "In our tests on 21 metals, its reflectance near 633 nm missed the measured one by 4 percentage points in the median, but by 19 to 28 in copper, TiN and AuAl₂, and in an earlier test by 38 in VN."}, "notes": ["The spectrum is that of independent particles, without local fields or spin–orbit coupling. The free electrons' damping isn't calculated, but taken as 0.1 eV. The transitions between bands are smeared by 0.1 eV, and their lifetimes, which would smooth peaks and dips, are left out.", "A reflectance is a flat surface's at normal incidence, and the colour is that of its mirror reflection in daylight. They and ε are means over polarisations. The film is free-standing and has that mean ε, and the sunlight is AM1.5G. The sphere is far smaller than the wavelength, and a value for a range is a mean over photon energy. The dip is the lowest clear local minimum from 390 to 750 nm, and its place is only rough.", "The lowest plasmon is taken as the first energy at which ε₁ rises through zero with an ε₂ under 2, or under 5 if that zero is sharp. The strongest peak of energy loss can lie far higher. Over 8 eV ε₁ often grazes zero, so the plasmon can be many eV wide, and another zero could have counted. Its energy hasn't been tested against measurement.", "The remaining notes are on the crystal's structure and ground state.", "r²SCAN puts the magnetic metals Cr, Fe and Co too low in energy beside many of their compounds, so one that has been made can seem unstable, most of all where that element is among its competing phases."], "caution": "The crystal's structure or ground state is in some doubt; see the notes after the results.", "structure": {"cell": {"a": 7.49, "b": 3.857, "c": 6.519}, "sites": [["Zr", "2e", 0.25, 0, 0.3755], ["Co", "2e", 0.25, 0, 0.8052], ["Al", "2a", 0, 0, 0], ["Al", "2f", 0.25, 0.5, 0.0448], ["Al", "4j", 0.0689, 0.5, 0.6823]], "relaxed_in": "r²SCAN", "starting_structure": "a calculated one from the Alexandria database"}, "values": {"unscreened_plasma_energy_of_free_electrons_eV": 3.0, "least_unscreened_plasma_energy_over_polarisations_eV": 2.14, "polarisation_of_plasmon_and_onset": "along a", "lowest_plasmon_eV": 16.63, "interband_onset_eV": null, "reflectance_percent": {"450 nm": 50, "550 nm": 51, "633 nm": 57, "650 nm": 58}, "permittivity_at_633_nm": {"ε1": -0.72, "ε2": 24}, "dip_in_reflectance": {"wavelength_nm": 490, "reflectance_percent": 49}, "interband_ε2": {"0.5 eV": 44, "0.75 eV": 32, "1 eV": 32, "1.25 eV": 38, "1.5 eV": 33, "2 eV": 22, "3 eV": 18, "5 eV": 11}, "plasmonic_quality_−ε1/ε2_at_633_nm": 0.03, "colour_CIELAB": {"L*": 77, "a*": 3, "b*": 2, "C*": 4}, "sunlight_absorbed_by_an_opaque_piece_percent": 43, "daylight_through_a_10_nm_film_percent": 22, "width_of_hyperbolic_range_eV": 0.0, "absorption_of_a_small_sphere_in_water_um2_per_um3": {"400 to 700 nm": 12, "700 to 1350 nm": 4.0}, "mean_interband_ε2_from_800_to_2500_nm": 35}, "ground_state": {"method": "r²SCAN", "program": "dft", "energy_above_hull_meV_per_atom": 110, "magnetic_order": "none", "kind_of_order_is_decided_in_this_method": false}, "notes_on_the_results": {"notes": ["The free electrons' plasma energy is 3.00 eV (3.6 along a, 3.1 along b and 2.1 along c). The plasmon is given for light polarised along a, where the crystal conducts best. That polarisation's ε₁ first rises through zero at 0.75 eV, but with an ε₂ of 33 that is too damped to count as a plasmon. The lowest zero that is sharp, or has little loss, is the plasmon at 16.63 eV.", "For light polarised along a, the ε₂ of the transitions between bands is already over 1 at 0.3 eV, the lowest energy that is looked at, so no onset is given. A clear window, in which it stays under 1 just above the plasmon, is looked for only where the plasmon lies under 5 eV.", "At 633 nm, by axis, ε is −2.4 + 23i along a, 5.0 + 23i along b and −4.7 + 25i along c. Depending on the polarisation, it reflects 58% along a, 53% along b and 61% along c, a contrast of 8 points.", "The absorption of a small sphere of it in water has no strong, clear peak between 0.5 and 5 eV, but rises to 50 μm² per μm³ by 5 eV. The sphere's plasmon needs ε₁ near −3.5 and a small ε₂.", "From 1.67 eV to 2.16 eV, ε₁ is negative for one polarisation and positive for another, and that is the widest of several such stretches. But to count as hyperbolic it has to be larger in size than ε₂ in both, and no such range is 0.05 eV wide. Within that stretch it comes nearest at 1.96 eV, where ε is −2.4 + 23i along a, 5.0 + 23i along b and −4.7 + 25i along c.", "The remaining notes are on the crystal's structure and ground state.", "The magnetic order is undecided, since the lowest states are too close to rank with confidence."]}, "run_times": {"this_property": ["r²SCAN single point with independent-particle optics (12 atoms, 320 k-points, 160-point k-mesh for the optics, 120 bands, k·p interpolation between the k-points): 1.7 min on 4 vCPUs (Intel Xeon)."]}}